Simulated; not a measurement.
{"formula": "Ba6Y2PtRu3O18", "space_group": "P3m1", "property": "refractive index and optical absorption", "method": {"name": "r²SCAN by independent particles, moved to HSE06's gap, without excitons, local fields, phonons or spin–orbit coupling", "program": "dft", "known_error": "We have no test on magnets, and in our tests on 54 other crystals with direct gaps over 1.2 eV, it missed the refractive index measured below the gap by 3% on average."}, "notes": ["Spin–orbit coupling, which is left out, may change the gap and this spectrum.", "The onsets share the error of HSE06's gap. In our one test on a magnet of a 4d or 5d metal HSE06's gap was about 2 eV wider than the measured one, and in 44 magnetic insulators of 3d metals it missed by 0.7 eV on average.", "The remaining notes are on the crystal's structure and ground state.", "The magnetic orders were compared without spin–orbit coupling, which is strong on Ru, and can change which is lowest.", "r²SCAN can choose the wrong magnetic order, or give one to a crystal that really has none."], "caution": "Some of these results are doubtful; see the notes after them.", "structure": {"cell": {"a": 5.902, "c": 14.611}, "sites": [["Ba", "1a", 0, 0, 0], ["Ba", "1a", 0, 0, 0.4937], ["Ba", "1b", "1/3", "2/3", 0.1557], ["Ba", "1b", "1/3", "2/3", 0.8526], ["Ba", "1c", "2/3", "1/3", 0.3418], ["Ba", "1c", "2/3", "1/3", 0.6539], ["Y", "1a", 0, 0, 0.2472], ["Y", "1a", 0, 0, 0.751], ["Pt", "1b", "1/3", "2/3", 0.409], ["Ru", "1b", "1/3", "2/3", 0.5914], ["Ru", "1c", "2/3", "1/3", 0.0846], ["Ru", "1c", "2/3", "1/3", 0.9097], ["O", "3d", 0.1747, 0.8253, 0.3314], ["O", "3d", 0.1758, 0.8242, 0.6611], ["O", "3d", 0.4847, 0.5153, 0.5013], ["O", "3d", 0.5112, 0.4888, 0.9965], ["O", "3d", 0.8245, 0.1755, 0.1562], ["O", "3d", 0.824, 0.176, 0.8362]], "relaxed_in": "r²SCAN", "starting_structure": "a calculated one from the Materials Project"}, "values": {"refractive_index_at_long_wavelengths": 2.38, "electronic_permittivity": 5.65, "refractive_index_at_589_nm": 2.56, "refractive_index_at_589_nm_by_polarisation": {"across c": 2.3, "along c": 3.01}, "birefringence_at_long_wavelengths": 0.285, "birefringence_at_589_nm": 0.789, "abbe_number": null, "onset_of_direct_absorption_at_1_per_μm_eV": 1.49, "onset_above_band_gap_eV": 0.25, "onset_of_direct_absorption_at_10_per_μm_eV": 2.4, "direct_absorption_at_589_nm_per_μm": 3.8, "efficiency_of_an_ideal_solar_cell_0.5_μm_thick_by_direct_absorption_percent": 24.9}, "ground_state": {"method": "r²SCAN", "program": "dft", "energy_above_hull_meV_per_atom": 3, "magnetic_order": "antiferromagnetic"}, "notes_on_the_results": {"notes": ["Every transition is moved up by 0.88 eV, which makes the least direct gap 1.45 eV, as in HSE06. The band gap in HSE06 is 1.23 eV, and without phonons nothing is absorbed between the two.", "The transition across r²SCAN's least direct gap is forbidden or nearly so: its Kane energy 2|p|²/m is under 0.01 eV. No transition at that point up to 3.0 eV higher has a mean Kane energy of 1 eV.", "Some polarisation reaches 1 per μm at 1.45 eV, and at 1.60 eV all of them do, a spread of 0.15 eV. By axis, it is first reached at 1.51 eV across c and 1.45 eV along c.", "Up to 8 eV, the mean ε₂, smoothed by 0.1 eV, has peaks of 1.4 at 1.6 eV, 4.1 at 2.5 eV, 2.5 at 3.9 eV and 5.9 at 7.0 eV.", "Light of 589 nm lies above the direct gap, so the index there is the real part of a complex one, which we haven't tested and which can change fast with the wavelength. The mean index doesn't rise from 656 nm to 486, where it is 2.47 and 2.31, so it has no Abbe number.", "Sunlight (AM1.5G) offers 38.3 mA/cm² above the band gap of 1.23 eV, of which a film 500 nm thick on a mirror, with no reflection at its front, absorbs 29.0 by direct transitions. With only the radiative loss of a perfect absorber with that gap, a film's efficiency would be 24.9%. That is as uncertain as the absorption near the edge.", "The shift exceeds the gap that it corrects, so the strength of the absorption near the edge is uncertain. Where that absorption is strong, the index is uncertain too, even at long wavelengths. In a magnet one shift for all transitions is crude, and those within an ion's own shell, which colour many such crystals, are missing. Its magnetic order, with its orbitals, has less symmetry than the given structure, and so adds to any difference between polarisations. Domains, or warmth, would average that part out. If p, d or f levels of Pt form a band edge, spin–orbit coupling mixes them, which can brighten a weak or forbidden transition, though not one that parity forbids, and can shrink the spread between polarisations.", "The order of its spins splits polarisations that the given structure makes alike, so the spread of the onsets is unsure, and the birefringence may owe something to that order.", "HSE06 can hold up moments and open a false gap in a compound of a 4d or 5d metal that is really a metal, as many ruthenates and molybdates are.", "The remaining notes are on the crystal's structure and ground state.", "Without a U, the gap in r²SCAN of a compound with moments on an open d shell can be several times too narrow."]}, "run_times": {"this_property": ["HSE06 single point with band energies (60 atoms, 6 k-points, bands at 7 k-points, spin-polarised): 3.6 min on 32 vCPUs (AMD EPYC).", "r²SCAN single point with independent-particle optics (60 atoms, 72 k-points, 305 empty bands, k·p interpolation between the k-points, spin-polarised): 78 min on 32 vCPUs (AMD EPYC).", "r²SCAN single point with independent-particle optics (60 atoms, 72 k-points, 1 k-point for the optics, 197 empty bands, spin-polarised): 18 min on 16 vCPUs (AMD EPYC).", "Together these used 48 vCPU-hours."]}}